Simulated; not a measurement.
{"material": "amorphous Ho₀.₉Ti₀.₁O₁.₅₅ on Ge", "family": "amorphous insulators on silicon, germanium and other cubic channels", "design": {"channel": "Ge", "host": "Ho", "guest": "Ti", "share": 0.1, "nitrogen": 0}, "what": "one cell of amorphous Ho₀.₉Ti₀.₁O₁.₅₅", "formula": "Ho36Ti4O62", "method": "Quenched from the melt with the learned potential PET-MAD, which also gave the vibrations, and relaxed with its cell in r²SCAN (our DFT code). The gap with vibrations is from one snapshot, so its difference from the gap at rest is noisy. A gap is at Γ. It passes over one filled level for every 20 anions, and up to as many empty ones that are spread over fewer than ten atoms. The optical permittivity is from r²SCAN in VASP.", "check_against_measurements": {"summary": "This method failed its check, against internal photoemission from one group on 12 channels and photoemission from seven groups on silicon. Between channels, a change in the insulator's conduction edge over the channel's valence edge was 0.68 eV off (root mean square), where 0.5 was allowed and predicting no change gives 0.70. A change of insulator was 0.69 eV off for electrons, against 0.64, and 0.87 for holes, against 0.92. Without silica, both were about twice as far off as predicting no change. Against internal photoemission, the conduction edges of insulators other than silica lay 0.5 eV too low on silicon, on average, and 0.5 eV too high on germanium. Barriers for holes were 0.7 eV too high on average, and Al₂O₃'s and HfO₂'s on silicon 0.9 to 2.3 eV too high. Nine of the alloy channels weren't compared, SiGe among them. The channel's gap, which the barrier for electrons subtracts, is unchecked, as are the density, the permittivity and the bonds.", "properties": {}}, "known_limit": "Where our DFT code holds a lanthanide's 4f shell in the core, it uses pslibrary's PAW files with an added f projector. That projector was set by agreement with VASP, so a repeat in VASP isn't wholly independent.", "caveats": ["The learned potential treated Ho as Y. DFT has Ho with its 4f shell in the core, so the edges leave out any 4f levels.", "By our own rule, a cell is partly crystallised if its cations' strongest Bragg peak is over half a perfect crystal's. Glassy ones have 0.15 to 0.4 of it, and some lie between.", "The hybrid's gaps of these glasses can miss those of real films by about 2 eV either way. Silica's is 9.9 eV against a measured 8.9 (Afanas'ev and Stesmans, 2000)."], "quench_ps": 13.8, "partly_crystallised": false, "density_g_cm3": 8.046, "optical_permittivity_zz": 3.913, "gap_ev": {"r2scan": 3.981, "hse06": 4.943, "dielectric_dependent_pbe0": 5.744, "dielectric_dependent_pbe0_with_vibrations": 5.68}, "cations": {"Ho": {"anions_around": 6.417, "median_bond_angstrom": 2.289}, "Ti": {"anions_around": 5.25, "median_bond_angstrom": 1.936}}, "largest_force_left_ev_angstrom": 0.05, "structure_from_learned_potential": {"lattice_angstrom": [[11.491, 0.0, 0.0], [0.0, 11.491, 0.0], [0.0, 0.0, 11.491]], "sites_fractional": [["O", 0.6588, 0.1149, 0.3315], ["Ho", 0.9387, 0.2367, 0.0101], ["Ho", 0.2691, 0.2, 0.0979], ["Ho", 0.7155, 0.3039, 0.4119], ["O", 0.846, 0.3796, 0.0957], ["O", 0.4835, 0.1894, 0.0897], ["O", 0.5614, 0.4202, 0.9746], ["Ho", 0.27, 0.8796, 0.2784], ["Ho", 0.2543, 0.0667, 0.504], ["Ho", 0.7461, 0.6852, 0.3854], ["O", 0.3557, 0.0643, 0.6661], ["O", 0.8961, 0.9236, 0.8476], ["Ho", 0.7093, 0.0321, 0.8771], ["Ho", 0.3225, 0.528, 0.6829], ["O", 0.1113, 0.7842, 0.3143], ["O", 0.3011, 0.3766, 0.9994], ["O", 0.9338, 0.6534, 0.3621], ["O", 0.3417, 0.7016, 0.355], ["Ho", 0.4513, 0.0046, 0.0167], ["O", 0.6521, 0.8483, 0.4848], ["Ho", 0.7516, 0.9959, 0.2136], ["Ho", 0.95, 0.0602, 0.7165], ["O", 0.8883, 0.9836, 0.3575], ["O", 0.3529, 0.8919, 0.8875], ["O", 0.8898, 0.9081, 0.5872], ["Ho", 0.9389, 0.4659, 0.2916], ["O", 0.0459, 0.3971, 0.949], ["Ho", 0.9639, 0.7501, 0.193], ["O", 0.45, 0.6765, 0.6365], ["Ho", 0.4701, 0.7835, 0.4797], ["O", 0.3308, 0.3417, 0.7362], ["O", 0.7332, 0.0159, 0.694], ["Ho", 0.7782, 0.8093, 0.6983], ["O", 0.6403, 0.9621, 0.0568], ["O", 0.7638, 0.4065, 0.5685], ["O", 0.3392, 0.6286, 0.8494], ["O", 0.1128, 0.0045, 0.6177], ["Ho", 0.2361, 0.7518, 0.9667], ["O", 0.9027, 0.2788, 0.3621], ["O", 0.3254, 0.3106, 0.2463], ["O", 0.3356, 0.0162, 0.1612], ["Ti", 0.978, 0.2872, 0.5198], ["Ho", 0.003, 0.1268, 0.2827], ["O", 0.0727, 0.66, 0.911], ["Ti", 0.9895, 0.8172, 0.9254], ["O", 0.0903, 0.2419, 0.147], ["Ho", 0.1592, 0.4631, 0.1036], ["O", 0.3706, 0.9367, 0.4254], ["O", 0.5674, 0.6131, 0.4341], ["Ho", 0.0303, 0.8903, 0.4725], ["O", 0.08, 0.8546, 0.0506], ["O", 0.1458, 0.4766, 0.2944], ["Ho", 0.4529, 0.2795, 0.9089], ["O", 0.5734, 0.1615, 0.8186], ["O", 0.9905, 0.329, 0.6771], ["O", 0.8366, 0.1759, 0.853], ["O", 0.1321, 0.5368, 0.7117], ["O", 0.564, 0.3554, 0.3071], ["O", 0.1084, 0.2148, 0.4688], ["Ho", 0.1386, 0.3301, 0.8014], ["O", 0.1293, 0.8372, 0.8081], ["O", 0.6254, 0.6222, 0.7861], ["O", 0.5314, 0.5672, 0.1737], ["O", 0.8749, 0.7434, 0.0056], ["O", 0.8845, 0.0964, 0.1317], ["Ho", 0.6754, 0.762, 0.0355], ["Ho", 0.4785, 0.1907, 0.2865], ["Ho", 0.9101, 0.5153, 0.6366], ["Ho", 0.6685, 0.4377, 0.1481], ["O", 0.6526, 0.8446, 0.8473], ["O", 0.7648, 0.7933, 0.2158], ["Ho", 0.6176, 0.5449, 0.6067], ["Ho", 0.7398, 0.0231, 0.505], ["O", 0.1148, 0.7308, 0.5737], ["Ho", 0.2332, 0.3443, 0.4039], ["O", 0.0098, 0.4466, 0.4832], ["Ho", 0.2312, 0.0165, 0.7963], ["O", 0.8081, 0.4496, 0.8106], ["O", 0.4902, 0.7366, 0.0015], ["Ho", 0.423, 0.5563, 0.0202], ["Ti", 0.0885, 0.6948, 0.7312], ["O", 0.9956, 0.5722, 0.1366], ["Ho", 0.4411, 0.5293, 0.3277], ["O", 0.0896, 0.1493, 0.8362], ["O", 0.5808, 0.3958, 0.7385], ["O", 0.2656, 0.6195, 0.1002], ["O", 0.7215, 0.5703, 0.9999], ["O", 0.7551, 0.4935, 0.3129], ["O", 0.7713, 0.6466, 0.5801], ["Ho", 0.4616, 0.2139, 0.6406], ["O", 0.1436, 0.0101, 0.3518], ["O", 0.9321, 0.6886, 0.7435], ["O", 0.3089, 0.4955, 0.4892], ["Ho", 0.1588, 0.6279, 0.4121], ["Ho", 0.9142, 0.5415, 0.9679], ["Ho", 0.7387, 0.2644, 0.7079], ["O", 0.373, 0.2162, 0.4651], ["O", 0.6289, 0.2029, 0.5553], ["Ti", 0.663, 0.4924, 0.8637], ["O", 0.326, 0.1292, 0.9271], ["O", 0.8683, 0.1717, 0.5682], ["Ho", 0.4804, 0.7642, 0.8118]]}, "structure_after_r2scan": {"lattice_angstrom": [[11.602, 0.221, -0.188], [0.221, 11.106, -0.205], [-0.188, -0.205, 11.417]], "sites_fractional": [["O", 0.6771, 0.1192, 0.3384], ["Ho", 0.9538, 0.2307, 0.008], ["Ho", 0.2805, 0.2272, 0.1116], ["Ho", 0.7266, 0.3093, 0.4076], ["O", 0.8533, 0.3785, 0.0934], ["O", 0.4294, 0.1153, 0.1675], ["O", 0.551, 0.4198, 0.981], ["Ho", 0.2585, 0.8488, 0.2664], ["Ho", 0.2554, 0.0542, 0.4982], ["Ho", 0.7282, 0.6858, 0.3709], ["O", 0.3656, 0.053, 0.6605], ["O", 0.891, 0.9221, 0.8506], ["Ho", 0.706, 0.0492, 0.877], ["Ho", 0.3509, 0.5211, 0.689], ["O", 0.1036, 0.7644, 0.3223], ["O", 0.3058, 0.3965, 0.0157], ["O", 0.919, 0.6483, 0.3791], ["O", 0.3364, 0.687, 0.3645], ["Ho", 0.4434, 0.9822, 0.027], ["O", 0.6413, 0.8579, 0.4505], ["Ho", 0.7533, 0.0026, 0.2093], ["Ho", 0.9542, 0.0496, 0.7223], ["O", 0.8961, 0.9623, 0.348], ["O", 0.3527, 0.896, 0.8654], ["O", 0.8901, 0.9009, 0.5913], ["Ho", 0.9464, 0.4558, 0.2747], ["O", 0.0452, 0.4002, 0.9496], ["Ho", 0.95, 0.7586, 0.2055], ["O", 0.4548, 0.6836, 0.6334], ["Ho", 0.4698, 0.7835, 0.472], ["O", 0.3234, 0.327, 0.7384], ["O", 0.7309, 0.0234, 0.6901], ["Ho", 0.7832, 0.8104, 0.715], ["O", 0.6423, 0.981, 0.0521], ["O", 0.7721, 0.4186, 0.5676], ["O", 0.3642, 0.6301, 0.8566], ["O", 0.1222, 0.9911, 0.6173], ["Ho", 0.2438, 0.783, 0.969], ["O", 0.9094, 0.2713, 0.3613], ["O", 0.3484, 0.3281, 0.268], ["O", 0.2944, 0.9153, 0.0996], ["Ti", 0.9835, 0.2863, 0.5199], ["Ho", 0.008, 0.1123, 0.2779], ["O", 0.0805, 0.6585, 0.9301], ["Ti", 0.9875, 0.8162, 0.9393], ["O", 0.0997, 0.2214, 0.1561], ["Ho", 0.1551, 0.515, 0.0823], ["O", 0.372, 0.9343, 0.4009], ["O", 0.5667, 0.604, 0.4351], ["Ho", 0.0294, 0.8781, 0.4759], ["O", 0.0556, 0.8621, 0.0738], ["O", 0.1525, 0.4793, 0.2715], ["Ho", 0.4337, 0.2966, 0.8938], ["O", 0.5806, 0.1913, 0.8112], ["O", 0.9926, 0.3662, 0.6642], ["O", 0.847, 0.1747, 0.8482], ["O", 0.1679, 0.5378, 0.7337], ["O", 0.5765, 0.3502, 0.2961], ["O", 0.1132, 0.2051, 0.4772], ["Ho", 0.1309, 0.3458, 0.7923], ["O", 0.1178, 0.8398, 0.8173], ["O", 0.6464, 0.6373, 0.788], ["O", 0.5381, 0.5748, 0.1906], ["O", 0.8674, 0.7394, 0.9968], ["O", 0.8836, 0.0977, 0.1275], ["Ho", 0.68, 0.7749, 0.0255], ["Ho", 0.487, 0.1864, 0.328], ["Ho", 0.9198, 0.5585, 0.5711], ["Ho", 0.6714, 0.4375, 0.1475], ["O", 0.6472, 0.8641, 0.8429], ["O", 0.7576, 0.7953, 0.208], ["Ho", 0.6266, 0.5538, 0.6074], ["Ho", 0.746, 0.0142, 0.5011], ["O", 0.083, 0.7005, 0.5796], ["Ho", 0.224, 0.341, 0.4024], ["O", 0.0383, 0.4403, 0.4586], ["Ho", 0.2386, 0.0271, 0.7872], ["O", 0.776, 0.4228, 0.8306], ["O", 0.4953, 0.7635, 0.0073], ["Ho", 0.4309, 0.5815, 0.0357], ["Ti", 0.0874, 0.6815, 0.7468], ["O", 0.9794, 0.5796, 0.1355], ["Ho", 0.4395, 0.5091, 0.3276], ["O", 0.0923, 0.1566, 0.8289], ["O", 0.5388, 0.4301, 0.7311], ["O", 0.2745, 0.6561, 0.1096], ["O", 0.7078, 0.5727, 0.0076], ["O", 0.7648, 0.485, 0.3105], ["O", 0.7628, 0.6708, 0.5696], ["Ho", 0.4646, 0.2079, 0.6396], ["O", 0.1417, 0.9919, 0.351], ["O", 0.9315, 0.6584, 0.7505], ["O", 0.3097, 0.4846, 0.4949], ["Ho", 0.1661, 0.613, 0.4174], ["Ho", 0.8975, 0.5363, 0.9624], ["Ho", 0.7459, 0.2648, 0.7019], ["O", 0.3631, 0.2098, 0.4723], ["O", 0.6233, 0.2173, 0.5462], ["Ti", 0.6438, 0.4952, 0.8668], ["O", 0.3432, 0.139, 0.9405], ["O", 0.8772, 0.1722, 0.5754], ["Ho", 0.4846, 0.7701, 0.8064]]}, "run_times": ["r²SCAN and HSE06 on the channel's crystal in our DFT code (8 atoms): 44 s on 16 vCPUs (Intel Xeon).", "melt, quench and vibrations of the glass with PET-MAD, 6 runs (102 atoms): 1,034 to 1,215 s each on 4 vCPUs (Intel Xeon).", "r²SCAN relaxation of the glass in our DFT code, 6 runs (102 atoms): 118 to 416 s each on 16 vCPUs (AMD EPYC, Intel Xeon).", "levels of the glass in our DFT code, once with HSE06 and twice with dielectric-dependent PBE0, 6 runs (102 atoms): 356 to 651 s each on 16 vCPUs (AMD EPYC, Intel Xeon).", "melt and quench of the insulator on the channel with PET-MAD, 10 runs (224 atoms): 437 to 1,447 s each on 16 vCPUs (AMD EPYC, Intel Xeon).", "r²SCAN relaxation of the stack in our DFT code, 10 runs (224 atoms): 408 to 988 s each on 16 vCPUs (AMD EPYC, Intel Xeon)."]}